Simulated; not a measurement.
{"formula": "C14H24Cl12MnN8Nb6", "space_group": "Fm-3m", "property": "magnetic ordering temperature, exchange couplings and magnons", "method": {"name": "r²SCAN+rVV10 fit to collinear orders' energies, with a classical Monte Carlo", "program": "The DFT code and UppASD 6.0.2", "known_error": "On insulators in our tests, it came within a quarter of the measured ordering temperature for 8 of 17, and was mostly too high."}, "notes": ["These values belong to the calculated collinear order, which may well not be the real one, and another order would have others.", "The couplings are from the energies of collinear orders, with the relaxed crystal held. 4 runs were made, in cells of up to 130 atoms. The k-meshes have 16 to 18 points.", "The remaining notes are on the crystal's structure and ground state.", "Without a U, the gap in r²SCAN+rVV10 of a compound with moments on an open d shell can be several times too narrow.", "r²SCAN+rVV10 can choose the wrong magnetic order, or give one to a crystal that really has none."], "caution": "Some of these results are doubtful; see the notes after them.", "values": {"curie_temperature_K": null}, "structure": {"cell": {"a": 15.365}, "sites": [["Mn", "4a", 0, 0, 0], ["Nb", "24e", 0.3654, 0, 0], ["C", "24e", 0.219, 0, 0], ["C", "32f", 0.1938, 0.1938, 0.1938], ["N", "8c", 0.25, 0.25, 0.25], ["N", "24e", 0.1435, 0, 0], ["H", "96k", 0.1533, 0.1533, 0.2355], ["Cl", "48i", 0.5, 0.1593, 0.1593]], "relaxed_in": "r²SCAN+rVV10", "starting_structure": "a measured one from the Crystallography Open Database"}, "ground_state": {"method": "r²SCAN+rVV10", "program": "dft", "energy_above_hull_meV_per_atom": 258, "magnetic_order": "ferromagnetic", "kind_of_order_is_decided_in_this_method": false}, "notes_on_the_results": {"notes": ["The fit is too poor for any of the figures below to be given as a value. Such a misfit comes from couplings of more than two spins, from orbitals that are filled differently in different orders, or from longer couplings than could be fitted.", "They are fitted to E = −Σ J e·e over pairs of unit vectors, so a positive J favours parallel spins. There is 1 coupling, out to 10.9 Å, which takes in those of longer bonds. The fit misses the energies by 0.01 meV per spin, where those energies span 0.05 meV per spin. The spins are Mn 5.0 μB, by the orders' net moments.", "No coupling reaches 0.01 meV, so its spins are as good as free, and there are no values.", "The remaining notes are on the crystal's structure and ground state.", "The magnetic order is undecided, since the lowest states are too close to rank with confidence. The spins lie 10.9 Å or more apart and hardly couple, so they would be paramagnetic at all but the lowest temperatures."]}, "run_times": {"this_property": ["r²SCAN+rVV10 single point, 4 runs (130 atoms, spin-polarised): from 32 s (16 k-points) to 44 s (18 k-points) on 16 vCPUs (AMD EPYC), summing to 2.6 min."]}}